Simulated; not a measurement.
{"material": "amorphous SiO₂/largely crystalline HfO₂ with an oxide layer of 75% Ca and 25% Zr", "family": "dipole layers between amorphous silica and largely crystalline hafnia", "design": {"dopant": "Ca", "codopant": "Zr", "share": 25}, "added_cations_1e14_per_cm2": {"Ca": 5.44, "Zr": 1.81}, "method": "Learned potentials made this structure. NEP89 quenched the two films, and PET-MAD relaxed them, and then, with every mass set to 25 u, melted the middle of the stack at 5000 K, held it at 3200 K for 4.5 ps, cooled it to 1400 K in 9 ps and then to 100 K, and relaxed it. r²SCAN at 500 eV (PAW, Γ point, dipole correction) then relaxed it for up to 12 steps, towards 0.12 eV/Å. Atoms tagged 0 stayed where the potentials put them, and those tagged 2 moved as one body. The undoped stacks' and crystalline oxides' values were calculated beforehand in the DFT code, with the same PAW files. A threshold shift is the vacuum step of a blank, which is the same stack with a layer of HfO₂, less this stack's.", "check_against_measurements": "This method missed its check: for six elements, differences between mean shifts were 0.32 V off, where 0.25 was allowed and predicting no change gives 0.44. That supports a large change's direction, and not its size. The other quantities are unchecked. No measured shift was compared for Ca. No measured shift was compared for Zr.", "limits": "There is no silicon channel, gate metal or fixed charge, and the layer was put at the interface by hand. The potentials have no explicit long-range electrostatics. PET-MAD's energies favour large dipoles more than r²SCAN's do, so it probably exaggerates differences between layers. The slab's free faces can set its gap. The melt's height is fixed by an assumed volume for each oxide, which the added thickness mostly repeats.", "note": "This is one small glass. Its step scatters from glass to glass by 0.6 to 1.2 V, depending on the layer, so only the mean of many is a prediction. A state's shares are as the DFT code divides it among the atoms, and another division would give other shares.", "zero_of_the_shifts": "The blank only adds HfO₂ to HfO₂, which should shift nothing, yet its vacuum step lies 0.26 ± 0.05 V from that of the stack with no layer, for an unknown cause. So the zero of these shifts is unsure by about that much, and those from the blank were mostly more negative than the measured ones.", "threshold_shift_of_all_cells_V": {"mean": -0.646, "standard_error": 0.07, "cells": 127, "mean_from_the_stack_with_no_layer": -0.382}, "r2SCAN": {"vacuum_step_hafnia_less_silica_eV": -0.548, "slab_gap_eV": 3.717, "highest_filled_state_shares": {"Si": 0.01, "O": 0.95, "Hf": 0.04, "Ca": 0.01, "Zr": 0.0}, "lowest_empty_state_shares": {"Si": 0.37, "O": 0.57, "Hf": 0.0, "Ca": 0.05, "Zr": 0.0}, "threshold_shift_V": -0.992, "largest_force_left_eV_per_angstrom": 0.053, "dopants": {"Ca": {"effective_coordination_number": 5.33, "oxygen_bond_angstrom": 2.385, "share_of_its_oxygens_on_Si": 0.56, "share_of_its_oxygens_on_Hf": 0.52}, "Zr": {"effective_coordination_number": 4.44, "oxygen_bond_angstrom": 2.045, "share_of_its_oxygens_on_Si": 0.22, "share_of_its_oxygens_on_Hf": 0.56}}, "Si_O_Si_bridges": 42, "oxygens_on_one_Si": 11, "O_O_bonds": 0}, "structure_from_the_learned_potentials": {"cell_angstrom": [10.5, 10.5, 29.0], "elements": "Si O Si O O O O Si Si Si O Si Si O O O O O Si O O O Si Si O O Si O O Si Si O Si O O O O O Si O O Si O O O O O Si Si O O O O Si Si O O O O O O Si Si O O O O Si O Si O O O Hf Hf O Hf Hf O Hf Hf O O O O O O O O O Hf Hf Hf O O O O O O O Hf Hf Hf Hf O O O O Hf O O O Hf O O Hf O O O O O Hf O O O O O Hf O O O O Hf O Hf Hf Hf Hf O O O O O Hf O Ca Ca O O Ca Ca O Zr O O Zr O O Ca Ca O O", "tags": "111110010000110110011101010101100001001110000101001011000001110010111011222111211211211111222111121211121212111112122212112122121112111112111221111111111111111111", "positions_angstrom": [[6.434, 6.864, 9.747], [8.895, 2.57, 12.122], [1.405, 4.007, 10.52], [2.304, 1.702, 14.883], [7.273, 0.32, 9.913], [4.228, 0.771, 6.044], [3.615, 0.023, 8.399], [10.426, 6.551, 10.16], [8.544, 1.323, 6.16], [1.654, 8.799, 6.665], [7.317, 7.693, 6.142], [6.32, 3.353, 6.197], [7.221, 5.917, 12.611], [7.162, 3.187, 10.168], [10.498, 6.438, 8.586], [7.265, 6.238, 11.011], [6.88, 4.301, 12.627], [3.289, 8.769, 6.496], [4.272, 9.977, 7.014], [6.564, 8.434, 9.96], [0.316, 0.378, 12.346], [8.695, 6.128, 13.326], [1.027, 1.058, 5.876], [5.849, 2.941, 9.252], [3.034, 5.487, 8.061], [4.83, 1.962, 10.073], [7.544, 6.204, 6.784], [7.608, 5.977, 15.694], [8.376, 9.32, 8.025], [4.924, 1.283, 11.542], [7.434, 2.956, 11.778], [3.107, 3.1, 7.171], [0.102, 6.146, 7.006], [7.594, 2.522, 5.612], [7.888, 10.376, 5.745], [0.941, 2.69, 11.326], [9.104, 5.886, 6.477], [1.35, 9.315, 8.206], [3.589, 2.305, 14.064], [9.842, 0.494, 9.882], [2.86, 4.794, 10.628], [2.081, 4.222, 7.706], [1.308, 1.248, 7.481], [0.946, 4.78, 6.698], [2.177, 1.953, 5.098], [3.724, 1.517, 12.594], [8.712, 1.345, 7.805], [6.702, 9.688, 10.971], [7.343, 9.203, 6.745], [6.665, 4.953, 6.204], [6.293, 1.852, 12.272], [1.139, 9.95, 5.618], [5.197, 10.191, 11.411], [3.901, 5.351, 9.46], [8.544, 0.18, 8.929], [5.803, 9.532, 7.136], [6.145, 2.661, 7.675], [0.892, 7.412, 6.356], [7.179, 6.339, 8.363], [6.076, 6.595, 13.527], [1.259, 3.645, 8.966], [0.482, 1.058, 10.932], [2.012, 0.276, 8.593], [4.918, 3.121, 5.36], [10.141, 7.831, 10.931], [10.025, 1.533, 5.516], [1.85, 0.696, 10.113], [8.989, 5.525, 14.874], [5.064, 4.322, 9.183], [3.613, 2.255, 5.871], [4.792, 6.655, 9.82], [7.563, 9.506, 12.297], [2.071, 9.632, 22.053], [9.077, 7.961, 23.184], [0.338, 5.524, 21.575], [0.37, 6.255, 19.588], [9.077, 2.611, 20.944], [8.747, 2.579, 16.504], [9.086, 4.535, 22.081], [3.798, 5.389, 17.703], [5.626, 7.902, 19.422], [7.327, 6.716, 23.312], [5.564, 4.431, 18.179], [7.277, 1.062, 20.786], [5.575, 1.569, 22.758], [3.765, 8.795, 19.795], [9.116, 6.804, 17.757], [3.798, 3.645, 16.552], [1.007, 4.011, 16.084], [5.565, 1.775, 19.01], [3.818, 0.233, 22.591], [7.319, 0.233, 22.602], [5.574, 7.969, 23.177], [5.558, 9.766, 18.41], [3.833, 3.596, 20.57], [0.214, 1.361, 16.963], [1.993, 1.726, 18.989], [3.829, 9.155, 23.894], [9.106, 9.735, 18.042], [9.077, 1.565, 22.774], [0.305, 0.38, 18.831], [2.054, 2.599, 17.038], [3.78, 0.194, 18.896], [3.838, 5.528, 21.574], [3.874, 6.285, 19.564], [2.076, 1.569, 22.756], [7.332, 6.239, 19.623], [2.066, 7.062, 21.377], [7.379, 5.389, 17.695], [3.796, 1.05, 20.76], [9.027, 1.662, 19.018], [7.416, 8.886, 19.79], [2.07, 2.652, 20.955], [5.588, 4.542, 22.071], [9.146, 4.228, 17.739], [0.316, 0.231, 22.601], [5.568, 7.061, 21.371], [3.827, 6.714, 23.314], [8.832, 1.118, 14.976], [0.323, 9.151, 23.902], [5.912, 7.091, 17.558], [7.318, 0.304, 18.873], [7.317, 9.154, 23.902], [3.741, 1.126, 17.095], [2.086, 4.539, 22.072], [0.328, 6.71, 23.32], [7.342, 3.606, 20.531], [7.342, 5.525, 21.573], [0.312, 3.595, 20.563], [7.214, 1.158, 16.992], [2.043, 6.823, 17.522], [5.576, 9.634, 22.042], [5.417, 2.483, 17.101], [0.321, 8.913, 19.741], [0.348, 5.471, 17.517], [9.125, 7.815, 19.435], [5.589, 2.654, 20.975], [2.073, 7.964, 23.182], [2.058, 9.72, 18.118], [6.972, 3.591, 16.366], [0.317, 1.052, 20.776], [9.08, 7.058, 21.376], [9.071, 9.628, 22.056], [2.028, 7.814, 19.34], [7.555, 8.931, 15.287], [10.427, 2.216, 13.678], [6.46, 0.206, 14.198], [0.243, 9.299, 15.008], [0.336, 5.21, 10.913], [2.535, 9.959, 15.688], [9.706, 8.986, 12.813], [10.363, 6.161, 15.455], [9.187, 9.877, 15.958], [3.404, 3.888, 13.759], [2.067, 4.338, 18.278], [5.836, 7.628, 15.442], [9.1, 3.883, 14.87], [5.048, 2.067, 14.849], [5.497, 4.45, 14.577], [2.197, 5.446, 14.803], [4.259, 6.134, 15.757], [4.704, 9.127, 15.082]]}, "structure_after_r2SCAN": {"cell_angstrom": [10.5, 10.5, 29.0], "elements": "Si O Si O O O O Si Si Si O Si Si O O O O O Si O O O Si Si O O Si O O Si Si O Si O O O O O Si O O Si O O O O O Si Si O O O O Si Si O O O O O O Si Si O O O O Si O Si O O O Hf Hf O Hf Hf O Hf Hf O O O O O O O O O Hf Hf Hf O O O O O O O Hf Hf Hf Hf O O O O Hf O O O Hf O O Hf O O O O O Hf O O O O O Hf O O O O Hf O Hf Hf Hf Hf O O O O O Hf O Ca Ca O O Ca Ca O Zr O O Zr O O Ca Ca O O", "tags": "111110010000110110011101010101100001001110000101001011000001110010111011222111211211211111222111121211121212111112122212112122121112111112111221111111111111111111", "positions_angstrom": [[6.391, 6.843, 9.712], [8.8, 2.426, 12.102], [1.414, 4.008, 10.522], [2.102, 1.554, 14.696], [7.24, 0.306, 9.868], [4.228, 0.771, 6.044], [3.615, 0.023, 8.399], [10.399, 6.55, 10.155], [8.544, 1.323, 6.16], [1.654, 8.799, 6.665], [7.317, 7.693, 6.142], [6.32, 3.353, 6.197], [7.067, 5.762, 12.508], [7.135, 3.09, 10.142], [10.498, 6.438, 8.586], [7.172, 6.127, 10.936], [6.711, 4.153, 12.54], [3.289, 8.769, 6.496], [4.272, 9.977, 7.014], [6.585, 8.401, 9.909], [0.328, 0.373, 12.333], [8.54, 5.911, 13.201], [1.027, 1.058, 5.876], [5.815, 2.938, 9.238], [3.034, 5.487, 8.061], [4.739, 1.986, 10.004], [7.544, 6.204, 6.784], [7.356, 5.763, 15.504], [8.376, 9.32, 8.025], [4.803, 1.208, 11.428], [7.341, 2.814, 11.75], [3.107, 3.1, 7.171], [0.102, 6.146, 7.006], [7.594, 2.522, 5.612], [7.888, 10.376, 5.745], [0.882, 2.71, 11.313], [9.104, 5.886, 6.477], [1.35, 9.315, 8.206], [3.379, 2.18, 13.896], [9.824, 0.477, 9.899], [2.885, 4.764, 10.62], [2.081, 4.222, 7.706], [1.308, 1.248, 7.481], [0.946, 4.78, 6.698], [2.177, 1.953, 5.098], [3.572, 1.398, 12.441], [8.712, 1.345, 7.805], [6.614, 9.675, 10.893], [7.343, 9.203, 6.745], [6.665, 4.953, 6.204], [6.173, 1.719, 12.197], [1.139, 9.95, 5.618], [5.069, 10.129, 11.205], [3.901, 5.357, 9.453], [8.544, 0.18, 8.929], [5.803, 9.532, 7.136], [6.145, 2.661, 7.675], [0.892, 7.412, 6.356], [7.179, 6.339, 8.363], [5.894, 6.464, 13.361], [1.261, 3.653, 8.966], [0.467, 1.081, 10.933], [2.012, 0.276, 8.593], [4.918, 3.121, 5.36], [10.032, 7.824, 10.895], [10.025, 1.533, 5.516], [1.829, 0.727, 10.098], [8.763, 5.301, 14.74], [5.103, 4.364, 9.184], [3.613, 2.255, 5.871], [4.744, 6.695, 9.776], [7.41, 9.506, 12.257], [1.8, 9.452, 21.81], [8.806, 7.78, 22.941], [0.067, 5.344, 21.332], [0.111, 6.084, 19.35], [8.801, 2.437, 20.7], [8.472, 2.33, 16.452], [8.815, 4.354, 21.838], [3.525, 5.22, 17.472], [5.352, 7.721, 19.193], [7.057, 6.535, 23.068], [5.278, 4.264, 17.988], [7.053, 0.885, 20.538], [5.304, 1.388, 22.515], [3.489, 8.627, 19.584], [8.851, 6.642, 17.539], [3.538, 3.485, 16.344], [0.786, 3.812, 15.834], [5.292, 1.575, 18.809], [3.547, 0.053, 22.348], [7.048, 0.052, 22.359], [5.303, 7.789, 22.934], [5.274, 9.574, 18.181], [3.563, 3.428, 20.333], [0.028, 1.149, 16.738], [1.737, 1.534, 18.791], [3.558, 8.975, 23.651], [8.845, 9.561, 17.856], [8.807, 1.384, 22.531], [0.07, 0.181, 18.602], [1.81, 2.424, 16.833], [3.513, 0.014, 18.686], [3.567, 5.347, 21.331], [3.6, 6.122, 19.328], [1.806, 1.388, 22.513], [7.069, 6.072, 19.401], [1.795, 6.882, 21.134], [7.122, 5.198, 17.502], [3.531, 0.887, 20.535], [8.721, 1.545, 18.661], [7.137, 8.71, 19.563], [1.804, 2.484, 20.726], [5.317, 4.361, 21.828], [8.912, 4.066, 17.567], [0.046, 0.05, 22.358], [5.297, 6.881, 21.128], [3.556, 6.533, 23.071], [8.62, 0.882, 14.875], [0.052, 8.97, 23.659], [5.68, 6.915, 17.339], [7.023, 0.104, 18.64], [7.046, 8.973, 23.659], [3.477, 0.951, 16.891], [1.816, 4.358, 21.829], [0.057, 6.53, 23.078], [7.068, 3.433, 20.283], [7.072, 5.345, 21.33], [0.04, 3.416, 20.325], [6.863, 0.937, 16.754], [1.796, 6.637, 17.284], [5.305, 9.453, 21.799], [5.144, 2.328, 16.917], [0.068, 8.733, 19.521], [0.089, 5.277, 17.314], [8.856, 7.648, 19.209], [5.316, 2.482, 20.748], [1.802, 7.784, 22.939], [1.793, 9.534, 17.895], [6.746, 3.402, 16.259], [-0.023, 0.872, 20.52], [8.809, 6.877, 21.133], [8.8, 9.448, 21.813], [1.768, 7.63, 19.104], [7.346, 8.726, 15.144], [10.288, 2.122, 13.741], [6.297, 0.114, 14.179], [0.07, 9.095, 14.822], [0.386, 5.248, 10.924], [2.322, 9.807, 15.478], [9.578, 9.072, 12.669], [10.126, 5.966, 15.314], [9.001, 9.622, 15.787], [3.179, 3.756, 13.581], [1.796, 4.149, 18.072], [5.618, 7.478, 15.254], [8.854, 3.671, 14.792], [4.825, 1.955, 14.694], [5.267, 4.32, 14.422], [1.94, 5.315, 14.607], [4.012, 5.984, 15.546], [4.504, 8.99, 14.901]]}, "run_times": ["melt and quench of 2 cells with the learned potential PET-MAD, 64 runs (162 atoms): 1,955 to 5,903 s each on 4 vCPUs (AMD EPYC, Intel Xeon).", "r²SCAN relaxation, 127 runs (162 atoms): 81 to 926 s each on 16 vCPUs (AMD EPYC, Intel Xeon).", "HSE06 single point, 4 runs (162 atoms): 489 to 983 s each on 16 vCPUs (AMD EPYC, Intel Xeon)."]}